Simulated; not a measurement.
{"formula": "Rb2LiNd(BO3)2", "space_group": "Pbcm", "property": "refractive index and optical absorption", "method": {"name": "r²SCAN by independent particles, moved to HSE06's gap, without excitons, local fields, phonons or spin–orbit coupling", "program": "our DFT code"}, "notes": ["The 4f electrons of Nd are held in the core, so every transition from or to them is missing, and the real crystal can absorb light below these onsets.", "The onsets share the error of HSE06's gap. In our tests on 19 crystals other than halides to which it gave over 6 eV, HSE06 missed the measured gap, mostly an edge of absorption, by 0.65 eV on average, and was usually too narrow.", "The remaining notes are on the crystal's structure and ground state.", "Nd is calculated as trivalent, with its 4f electrons held in the core, so their moment and levels are left out. Its PAW file is pslibrary's, regenerated with an added f projector that was set by agreement with VASP.", "The gap in r²SCAN is usually too narrow, but the 4f levels that are left out, above all Pr's and Tb's, can really lie inside a wide gap, and make the real one narrower still."], "structure": {"cell": {"a": 7.103, "b": 9.709, "c": 10.134}, "sites": [["Rb", "8e", 0.2205, 0.0841, 0.0563], ["Li", "4d", 0.0485, 0.3489, 0.25], ["Nd", "4d", 0.3623, 0.7368, 0.25], ["B", "4c", 0.8084, 0.25, 0], ["B", "4d", 0.3397, 0.439, 0.25], ["O", "4c", 0.6118, 0.25, 0], ["O", "4d", 0.1852, 0.5243, 0.25], ["O", "4d", 0.3124, 0.2978, 0.25], ["O", "4d", 0.4811, 0.9942, 0.25], ["O", "8e", 0.1006, 0.6952, 0.6069]], "relaxed_in": "r²SCAN", "starting_structure": "a measured one from the Crystallography Open Database"}, "values": {"refractive_index_at_long_wavelengths": 1.66, "electronic_permittivity": 2.76, "refractive_index_at_589_nm": 1.68, "refractive_index_at_589_nm_by_polarisation": {"along a": 1.69, "along b": 1.67, "along c": 1.67}, "birefringence_at_long_wavelengths": 0.021, "birefringence_at_589_nm": 0.022, "abbe_number": 58, "onset_of_direct_absorption_at_1_per_μm_eV": 6.65, "onset_above_band_gap_eV": 0.6, "onset_of_direct_absorption_at_10_per_μm_eV": 7.53, "direct_absorption_at_589_nm_per_μm": 0, "efficiency_of_an_ideal_solar_cell_0.5_μm_thick_by_direct_absorption_percent": 0.0}, "ground_state": {"method": "r²SCAN", "program": "our DFT code", "energy_above_hull_meV_per_atom": 0, "magnetic_order_without_4f_moments": "none"}, "notes_on_the_results": {"notes": ["Every transition is moved up by 1.01 eV, which makes the least direct gap 6.05 eV, as in HSE06. That is also its band gap.", "The transition across r²SCAN's least direct gap, at Γ, is weak: its Kane energy 2|p|²/m is 0.04 eV, as a mean over polarisations (0.00 along a, 0.12 along b and 0.00 along c). The first transition at that point whose mean Kane energy is 1 eV or more lies 1.66 eV higher.", "Direct absorption that is under 1 per μm, but can still matter in a thick piece, begins at the least direct gap of 6.05 eV.", "Some polarisation reaches 1 per μm at 6.59 eV, and at 6.75 eV all of them do, a spread of 0.16 eV. By axis, it is first reached at 6.59 eV along a, 6.68 eV along b and 6.75 eV along c.", "Up to 13 eV, the mean ε₂, smoothed, has a peak of 3.3 at 10.0 eV."], "on_the_method": {"known_error": "We have no test with 4f electrons held in the core, and in our tests on 54 other crystals with direct gaps over 1.2 eV, it missed the refractive index measured below the gap by 3% on average."}}, "run_times": {"this_property": ["Our DFT code, HSE06 single point with band energies (48 atoms, 12 k-points, bands at 6 k-points): 6.4 min on 32 vCPUs (AMD EPYC).", "Our DFT code, r²SCAN single point with independent-particle optics, 2 runs (48 atoms, 24 k-points): 28 s (1 k-point for the optics, 112 empty bands) and 10 min (167 empty bands) on 16 vCPUs (AMD EPYC).", "Together these used 6.3 vCPU-hours."]}}